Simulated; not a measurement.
{"formula": "InSnCl3", "space_group": "R3c", "property": "relaxed structure and formation energy", "method": {"name": "r²SCAN+rVV10", "program": "dft"}, "notes": ["The values with spin–orbit coupling rest on a further run, with no atom moved. All the others leave it out.", "The hull is built from a list of measured and predicted phases of these elements, in the same method. Most of those were relaxed by a learned potential and then loosely by DFT, which in a few left the potential's cell as it was.", "The formation energy is relative to fcc In, grey Sn and Cl₂ molecules.", "The gap of a halide in r²SCAN+rVV10 is typically 25 to 35% too narrow, by our tests."], "caution": "Some of these results are doubtful; see the notes after them.", "values": {"formation_energy_eV_per_atom": -1.113, "energy_above_hull_meV_per_atom": 56, "cohesive_energy_eV_per_atom": 3.12, "band_gap_eV": 3.22, "gap_is_direct": false, "least_direct_gap_eV": 3.26, "density_g_per_cm3": 3.82, "volume_Å3_per_atom": 29.53, "magnetic_order": "none", "formation_energy_with_spin_orbit_eV_per_atom": -1.104, "band_gap_with_spin_orbit_eV": 3.17, "least_direct_gap_with_spin_orbit_eV": 3.22, "dimensions_of_bonding": 3, "is_polar": true, "nearest_neighbours_Å": {"Sn–Cl": 2.61, "In–Cl": 3.07}, "neighbours": {"In": "6 Cl (3 at 3.07 and 3 at 3.24 Å)", "Sn": "6 Cl (3 at 2.61 and 3 at 3.13 Å) [SnCl₃ trigonal pyramid]", "Cl": "2 Sn at 2.61 and 3.13 Å and 2 In at 3.07 and 3.24 Å"}, "shortest_distances_of_other_pairs_Å": {"In–Sn": 3.8}, "lowest_mixture_of_other_formulas": [{"formula": "InCl3", "space_group": "C2/m", "share_of_atoms": 0.8, "formation_energy_eV_per_atom": -1.461, "structure_is_by_analogy": true}, {"formula": "Sn", "share_of_atoms": 0.2}], "energy_above_that_mixture_meV_per_atom": 56}, "structure": {"cell": {"a": 8.131, "c": 15.473}, "sites": [["In", "6a", 0, 0, 0], ["Sn", "6a", 0, 0, 0.2543], ["Cl", "18b", 0.0949, 0.4057, 0.3153]], "relaxed_in": "r²SCAN+rVV10", "before_relaxation": {"source": "a calculated one from the Alexandria database", "space_group": "R3c", "cell": {"a": 8.08, "c": 18.424}, "sites": [["In", "6a", 0, 0, 0], ["Sn", "6a", 0, 0, 0.2158], ["Cl", "18b", 0.094, 0.3897, 0.2955]]}}, "notes_on_the_results": {"notes": ["DFT reaches this structure both by itself and after a learned potential has taken the relaxation's first steps. No distortion of lower symmetry was looked for, except any that an order of spins or orbitals brings, so the crystal may be unstable against one.", "The crystal's relaxation moved far from the starting structure.", "Through its 6 Cl, In shares a face with 1 Sn, edges with 3 Sn, and corners with 6 In (In–Cl–In 116°) and 3 Sn. Through its 6 Cl, Sn shares a face with 1 In, edges with 3 In, and corners with 3 In and 6 Sn (Sn–Cl–Sn 137°).", "Another structure of this formula, one from the Materials Project in space group Fmm2, lies 9 meV per atom below the crystal. That structure has a formation energy of −1.122 eV per atom and 27.1 Å³ per atom, and is listed with 40 atoms in its primitive cell. On its own mesh of k-points, that structure's gap is 2.1 eV in r²SCAN+rVV10.", "No moments survive from a start with parallel spins.", "The band gap is indirect, from a point near k = (0, 0.33, 0.67) to a point near k = (0, 0.58, 0.54). At their nearest, the two edges' k-points lie 0.22 Å⁻¹ apart. The least direct gap lies at a point near k = (0, 0.55, 0.69). Here k is in the reciprocal axes of the conventional cell."], "on_the_method": {"known_error": "On compounds with a large volume per atom in our tests, it missed measured formation enthalpies by 0.06 eV per atom and volumes by 1.7% on average. Its competing phases and elements may have used any of our builds. Put on one zero, their energies agreed within 0.13 meV per atom in nine of ten, but about one magnetic run in fifty ended in another state."}}, "run_times": {"relaxation_and_ground_state": ["The learned potential PET-MAD, first guess at the structure, which DFT may not use (10 atoms): 16 s on 4 vCPUs (Intel Xeon).", "r²SCAN+rVV10 single point, 3 runs (10 atoms): from 5 s (3×3×3 k-mesh) to 9 s (50 k-points, spin-polarised) on 4 vCPUs, summing to 22 s.", "r²SCAN+rVV10 relaxation, 3 runs (10 atoms): from 8 s (3×3×3 k-mesh, 4 steps) to 34 s (50 k-points, 8 steps) on 4 vCPUs, summing to 65 s.", "r²SCAN+rVV10 relaxation (10 atoms, 175 k-points, 2 steps): 4 s on 16 vCPUs (AMD EPYC).", "r²SCAN+rVV10 single point with band energies, 3 runs (10 atoms, 50 k-points): from 10 s (bands at 38 k-points) to 18 s (bands at 44 k-points) on 4 vCPUs, summing to 39 s.", "r²SCAN+rVV10+SOC single point with band energies (10 atoms, 3×3×3 k-mesh, bands at 11 k-points): 9 s on 16 vCPUs (Intel Xeon).", "Together these used 13 vCPU-minutes."]}}